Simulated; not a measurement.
{"formula": "Sr4AuSb2", "space_group": "R-3m", "property": "optical response and colour of a metal", "method": {"name": "r²SCAN+rVV10", "program": "dft", "known_error": "In our tests on 21 metals, its reflectance near 633 nm missed the measured one by 4 percentage points in the median, but by 19 to 28 in copper, TiN and AuAl₂, and in an earlier test by 38 in VN."}, "notes": ["The spectrum is that of independent particles, without local fields or spin–orbit coupling. The free electrons' damping isn't calculated, but taken as 0.1 eV. The transitions between bands are smeared by 0.1 eV, and their lifetimes, which would smooth peaks and dips, are left out.", "A reflectance is a flat surface's at normal incidence, and the colour is that of its mirror reflection in daylight. They and ε are means over polarisations. The film is free-standing and has that mean ε, and the sunlight is AM1.5G. The sphere is far smaller than the wavelength, and a value for a range is a mean over photon energy. The dip is the lowest clear local minimum from 390 to 750 nm, and its place is only rough.", "The lowest plasmon is taken as the first energy at which ε₁ rises through zero with an ε₂ under 2, or under 5 if that zero is sharp. The strongest peak of energy loss can lie far higher. Over 8 eV ε₁ often grazes zero, so the plasmon can be many eV wide, and another zero could have counted. Its energy hasn't been tested against measurement."], "values": {"unscreened_plasma_energy_of_free_electrons_eV": 2.32, "least_unscreened_plasma_energy_over_polarisations_eV": 2.24, "polarisation_of_plasmon_and_onset": "none, as they are those of the mean ε", "lowest_plasmon_eV": 8.76, "interband_onset_eV": null, "reflectance_percent": {"450 nm": 45, "550 nm": 31, "633 nm": 32, "650 nm": 33}, "permittivity_at_633_nm": {"ε1": 7.7, "ε2": 7.2}, "dip_in_reflectance": {"wavelength_nm": 580, "reflectance_percent": 30}, "interband_ε2": {"0.5 eV": 8.5, "0.75 eV": 11, "1 eV": 8.0, "1.25 eV": 4.4, "1.5 eV": 2.3, "2 eV": 6.8, "3 eV": 18, "5 eV": 4.5}, "colour_CIELAB": {"L*": 63, "a*": 5, "b*": -15, "C*": 16}, "sunlight_absorbed_by_an_opaque_piece_percent": 66, "daylight_through_a_10_nm_film_percent": 49, "width_of_hyperbolic_range_eV": 0.0, "absorption_of_a_small_sphere_in_water_um2_per_um3": {"400 to 700 nm": 9.2, "700 to 1350 nm": 6.3}, "mean_interband_ε2_from_800_to_2500_nm": 6.9}, "structure": {"cell": {"a": 5.517, "c": 27.21}, "sites": [["Sr", "6c", 0, 0, 0.1221], ["Sr", "6c", 0, 0, 0.3716], ["Au", "3a", 0, 0, 0], ["Sb", "6c", 0, 0, 0.246]], "relaxed_in": "r²SCAN+rVV10", "starting_structure": "a calculated one from the Alexandria database"}, "ground_state": {"method": "r²SCAN+rVV10", "program": "dft", "energy_above_hull_meV_per_atom": 78, "magnetic_order": "none"}, "notes_on_the_results": {"notes": ["The free electrons' plasma energy is 2.32 eV (2.2 across c and 2.5 along c). The mean ε₁ first rises through zero at 0.56 eV, but with an ε₂ of 13 that is too damped to count as a plasmon. The lowest zero that is sharp, or has little loss, is the plasmon at 8.76 eV. By axis, the lowest plasmons are: none under 8 eV (a zero at 0.59 eV is too damped) across c and 1.30 eV (a zero at 0.52 eV is too damped) along c.", "Up to 8 eV, the mean ε₂ of the transitions between bands has local peaks of 11 at 0.7 eV, 7.7 at 1.9 eV, 18 at 2.9 eV and 6.3 at 5.7 eV. It is already over 1 at 0.3 eV, the lowest energy that is looked at, so no onset is given. A clear window, in which it stays under 1 just above the plasmon, is looked for only where the plasmon lies under 5 eV.", "At 633 nm, depending on the polarisation, it reflects 33% across c and 30% along c, a contrast of 3 points.", "Between 0.5 and 5 eV, a small sphere of it in water absorbs with its most prominent peak at 4.21 eV, where its cross-section for each volume is 77 μm² per μm³ and ε is −1.6 + 5.0i for the polarisation that absorbs most. The sphere's plasmon needs ε₁ near −3.5 and a small ε₂.", "From 1.09 eV to 1.30 eV, ε₁ is negative for one polarisation and positive for another, and that is the widest of several such stretches. But to count as hyperbolic it has to be larger in size than ε₂ in both, and no such range is 0.05 eV wide. Within that stretch it comes nearest at 1.24 eV, where ε is 4.1 + 5.0i across c and −1.7 + 5.0i along c.", "The remaining notes are on the crystal's structure and ground state.", "Spin–orbit coupling takes the ground state's density of states at the Fermi level from 0.40 to 0.54 per eV per atom."]}, "run_times": {"this_property": ["r²SCAN+rVV10 single point with independent-particle optics (7 atoms, 256 k-points, 129 bands, k·p interpolation between the k-points): 59 s on 4 vCPUs (AMD EPYC)."]}}